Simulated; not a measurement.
{"material": "amorphous Si₁₁Sb₇Te₅₅Se₂₇", "family": "selector and phase-change alloys", "design": {"base": "Te", "second": "Si", "second_percent": 11, "third": "Se", "third_percent": 27, "fourth": "Sb", "fourth_percent": 7}, "nominal_atomic_percent": {"Sb": 7.0, "Se": 27.0, "Si": 11.0, "Te": 55.0}, "method": "One cell of this glass, which learned potentials quenched from the melt and DFT then relaxed. One cell's values scatter about the glass's. The melts were cooled under a load, which was chosen to bring six trial glasses near their measured densities. So fast a quench leaves more disorder than a real glass has, and the composition may really crystallise or unmix. The cells were relaxed in r²SCAN+rVV10 at one k-point, without spin, first by VASP and then more tightly by our DFT code, which moved this cell's atoms by up to 0.24 Å. The density, the neighbours, the spectrum and HSE06's levels are our DFT code's, of the cells as it left them. The moduli, the formation energy and any dielectric constant are VASP's, of the cells as VASP had left them. A cell counts as relaxed if no force is over 0.15 eV/Å. A learned potential proposes how the ions follow a strain or a field, and directions in which it slides are pinned. That can leave one cell's modulus a fifth too high. The moduli are Voigt's averages, an upper bound. Neighbours are counted within 0.4 Å of the sum of their covalent radii but not across four-membered rings, and their means are over the atoms. The mean bond length averages each kind of bond's median. The formation energy is from the elements' crystals and molecules, whose runs had their own cutoff and k-meshes, with no correction. The electrons' responses are plain r²SCAN's. The spectrum is our DFT code's, of independent electrons on a 2×2×2 mesh, with the empty bands raised by HSE06's shift. Tauc's line is fitted where α is 100,000 to 400,000 per cm. The index is at 1550 nm, from that spectrum alone. The index leaves out the defects' absorption, below the Tauc gap or under 0.25 eV in r²SCAN. From that cut up to the foot of the range of Tauc's fit, or to 0.2 eV above the cut if that is higher, ε₂ is capped by a curve of Tauc's form, (1 − cut/E)², which is scaled to meet the spectrum there, so that ε₂ falls to zero with no step. That shape is a choice. The cut, and the share of ε₂ that the cap keeps, are the whole glass's. A nearly gapless cell's index can be a fifth from the others'. In plain r²SCAN this cell's gap is 0.59 eV at Γ, but 0.40 eV on the spectrum's mesh, so a gap at Γ overstates its band gap.", "check_against_measurements": {"summary": "Against measurements on chalcogenide films and glasses, this method's mean error, and its root-mean-square error in a change, were: density 3% low and 4% (32 cases, and 1 with no value); Young's modulus 14% low and 20% (32 cases); index 7% high and 11% (18 cases); dielectric constant κ 4% high and 24% (8 cases, and 2 with no value); Tauc gap 22% low and 29% (27 cases). Over amorphous materials of all sorts, they were 1% high and 2% for 50 bond lengths, and 1% high and 13% for 53 coordination numbers. Between like materials the Tauc gap did no better than predicting no change. There were too few cases to judge dielectric constant κ. No formation energy or thermal conductivity was compared. The check didn't have the cap on the spectrum, or our DFT code's relaxation, spectra and levels, so the errors with those are untested.", "properties": {"density": {"bar": "met", "least_change_taken_as_resolved": "10%"}, "Young's modulus": {"bar": "missed, with an error in a change of 20%, against a bar of 13% and 44% for predicting no change", "least_change_taken_as_resolved": "22%"}, "refractive index": {"bar": "missed, with an error in a change of 11%, against a bar of 3.5% and 22% for predicting no change", "least_change_taken_as_resolved": "13%"}, "mean bond length": {"bar": "missed, with an error in a change of 2.7% among films, against a bar of 2% and 22% for predicting no change", "least_change_taken_as_resolved": "4%"}, "mean coordination number": {"bar": "missed, with an error in a change of 13% (15% among films), against a bar of 10% and 69% for predicting no change", "least_change_taken_as_resolved": "17%"}}, "failed": {"Tauc gap, between like materials": "an error in a change of 29%, against a bar of 9% and 24% for predicting no change"}}, "caution": "Some of these results are doubtful; see the notes after them.", "atoms_in_the_cell": {"Sb": 6, "Se": 27, "Si": 11, "Te": 54}, "density_g_per_cm3": 4.914, "youngs_modulus_gpa": null, "mean_coordination": 2.408, "mean_bond_length_angstrom": 2.608, "formation_energy_ev_per_atom": -0.059, "refractive_index": 3.492, "tauc_gap_ev": 0.934, "bulk_modulus_gpa": null, "shear_modulus_gpa": null, "hse06_gap_between_levels_at_gamma_ev": 0.916, "failures": ["It gave no response to a field. As VASP had left it, its gap in r²SCAN is under 0.25 eV, which is too narrow for a finite field."], "structure_from_the_learned_potential": {"cubic_cell_side_angstrom": 14.966, "positions_angstrom": {"Sb": [[12.158, 1.857, 8.548], [2.288, 1.763, 6.288], [2.257, 11.231, 5.028], [6.171, 11.47, 6.452], [1.618, 3.413, 14.759], [5.08, 5.432, 7.967]], "Se": [[1.568, 10.076, 10.549], [14.912, 6.368, 1.407], [12.014, 6.005, 11.193], [7.555, 5.744, 8.109], [13.961, 2.984, 10.051], [12.063, 6.868, 14.435], [1.609, 9.407, 3.268], [0.365, 7.353, 12.676], [7.403, 5.841, 11.839], [8.849, 5.672, 0.153], [2.05, 9.335, 6.834], [14.3, 3.876, 13.566], [11.771, 4.651, 7.702], [3.092, 4.891, 13.164], [1.603, 4.049, 7.381], [12.383, 8.806, 2.871], [7.03, 9.687, 10.872], [0.072, 6.516, 5.115], [11.218, 5.559, 2.847], [13.09, 9.699, 10.901], [14.742, 6.678, 9.131], [4.808, 11.165, 4.283], [8.631, 2.305, 1.811], [5.255, 2.922, 6.517], [3.557, 6.468, 4.887], [5.814, 8.032, 14.045], [5.998, 9.016, 7.298]], "Si": [[1.824, 7.984, 5.032], [6.848, 5.987, 14.062], [6.179, 7.769, 11.802], [5.251, 9.525, 9.394], [7.693, 4.386, 1.64], [13.156, 5.03, 9.422], [10.475, 7.657, 3.471], [1.803, 5.027, 5.315], [12.688, 6.869, 1.663], [13.714, 7.499, 11.021], [14.183, 6.07, 14.189]], "Te": [[0.971, 14.003, 10.17], [9.285, 0.894, 11.589], [1.961, 9.585, 14.597], [12.15, 8.032, 7.023], [3.853, 11.273, 0.728], [13.214, 3.008, 4.809], [4.552, 11.981, 13.103], [12.044, 0.358, 1.844], [13.817, 11.644, 1.597], [2.121, 0.922, 13.628], [7.555, 2.253, 13.335], [9.689, 7.716, 5.862], [13.53, 2.707, 2.04], [2.444, 4.113, 10.827], [9.603, 11.246, 8.056], [3.072, 0.853, 9.562], [12.911, 10.415, 5.748], [5.765, 0.124, 13.207], [4.788, 14.271, 8.006], [10.511, 9.613, 10.846], [8.526, 2.255, 4.433], [11.978, 14.353, 10.339], [11.404, 0.991, 14.198], [14.529, 0.587, 6.361], [7.272, 12.705, 13.489], [9.964, 3.127, 10.014], [6.468, 7.818, 3.025], [1.822, 3.082, 3.778], [11.15, 1.155, 5.104], [1.572, 14.336, 2.66], [3.565, 11.458, 9.511], [5.459, 2.535, 3.977], [6.976, 14.486, 9.825], [13.547, 0.176, 12.492], [8.015, 2.868, 7.884], [12.277, 12.212, 7.761], [13.869, 13.126, 3.944], [10.735, 12.727, 13.737], [3.76, 0.377, 1.121], [5.004, 3.415, 9.974], [1.107, 11.409, 12.695], [8.794, 0.021, 7.812], [7.522, 5.42, 3.959], [5.477, 4.295, 0.403], [7.735, 13.233, 1.89], [8.809, 8.966, 2.085], [0.23, 13.692, 0.233], [9.849, 10.026, 13.499], [8.844, 11.108, 5.317], [0.438, 13.111, 7.624], [8.449, 13.84, 4.547], [4.117, 7.468, 10.354], [4.717, 14.846, 3.951], [10.463, 12.437, 1.478]]}}, "structure_relaxed_by_dft": {"cubic_cell_side_angstrom": 15.038, "positions_angstrom": {"Sb": [[12.346, 1.999, 8.548], [2.144, 1.801, 6.275], [2.246, 11.301, 4.934], [5.934, 11.375, 6.532], [1.651, 3.313, 14.883], [5.091, 5.391, 8.094]], "Se": [[1.63, 10.21, 10.457], [15.013, 6.268, 1.405], [12.216, 5.94, 11.275], [7.586, 5.73, 8.213], [14.199, 3.029, 10.049], [12.206, 6.828, 14.452], [1.576, 9.445, 3.22], [0.482, 7.291, 12.772], [7.422, 5.827, 11.966], [8.937, 5.691, 0.201], [1.979, 9.45, 6.769], [14.433, 3.799, 13.625], [11.988, 4.793, 7.717], [3.167, 4.872, 13.374], [1.692, 4.133, 7.404], [12.501, 8.811, 2.774], [7.063, 9.607, 10.915], [0.099, 6.542, 5.109], [11.311, 5.569, 2.795], [13.145, 9.654, 11.194], [14.902, 6.778, 9.207], [4.783, 11.113, 4.241], [8.696, 2.3, 1.943], [5.287, 2.893, 6.669], [3.584, 6.561, 4.932], [5.862, 8.03, 14.18], [6.014, 8.893, 7.341]], "Si": [[1.818, 8.045, 4.996], [6.928, 5.994, 14.198], [6.192, 7.747, 11.935], [5.282, 9.393, 9.448], [7.796, 4.417, 1.727], [13.371, 5.076, 9.457], [10.62, 7.667, 3.476], [1.852, 5.092, 5.327], [12.798, 6.852, 1.617], [13.88, 7.481, 11.153], [14.317, 5.996, 14.246]], "Te": [[1.059, 14.034, 10.132], [9.566, 0.93, 11.633], [1.931, 9.756, 14.616], [12.446, 8.309, 6.877], [3.789, 11.52, 0.612], [13.124, 3.148, 4.858], [4.466, 12.168, 13.027], [11.962, 0.376, 1.956], [13.954, 11.809, 1.469], [2.206, 0.897, 13.67], [7.854, 2.262, 13.534], [9.965, 7.688, 5.91], [13.514, 2.624, 2.08], [2.476, 4.099, 11.057], [9.574, 11.141, 8.197], [3.01, 0.946, 9.581], [12.733, 10.748, 5.598], [5.911, 0.3, 13.291], [4.606, 14.517, 7.819], [10.609, 9.437, 10.888], [8.578, 2.256, 4.541], [12.086, 14.563, 10.283], [11.283, 0.907, 13.983], [14.459, 0.737, 6.367], [7.164, 12.821, 13.438], [10.127, 3.259, 10.123], [6.565, 7.856, 3.051], [1.86, 3.131, 3.795], [11.213, 1.226, 5.329], [1.616, 14.607, 2.603], [3.692, 11.412, 9.488], [5.543, 2.631, 4.127], [6.695, 13.835, 9.47], [13.602, 0.087, 12.531], [8.023, 2.927, 8.196], [12.134, 12.321, 7.804], [13.502, 13.561, 3.534], [10.543, 12.604, 13.773], [3.878, 0.409, 1.17], [5.014, 3.406, 10.151], [1.066, 11.46, 12.629], [8.761, 15.027, 8.088], [7.613, 5.501, 4.034], [5.59, 4.277, 0.479], [7.797, 13.319, 2.116], [8.938, 9.0, 2.155], [0.313, 13.869, 0.122], [9.805, 9.865, 13.484], [8.633, 11.194, 5.525], [0.274, 13.3, 7.602], [8.444, 13.986, 4.767], [4.093, 7.444, 10.523], [4.761, 15.012, 3.966], [10.443, 12.463, 1.464]]}}, "structure_as_vasp_had_left_it": {"cubic_cell_side_angstrom": 15.026, "positions_angstrom": {"Sb": [[12.318, 1.914, 8.561], [2.184, 1.831, 6.279], [2.315, 11.35, 5.084], [6.064, 11.441, 6.548], [1.616, 3.345, 14.823], [5.099, 5.44, 8.058]], "Se": [[1.621, 10.253, 10.503], [15.02, 6.325, 1.369], [12.19, 5.919, 11.215], [7.596, 5.762, 8.178], [14.189, 2.99, 10.008], [12.19, 6.913, 14.438], [1.591, 9.558, 3.314], [0.464, 7.334, 12.713], [7.422, 5.84, 11.922], [8.939, 5.632, 0.159], [2.027, 9.44, 6.859], [14.381, 3.867, 13.579], [11.991, 4.712, 7.657], [3.157, 4.875, 13.303], [1.657, 4.162, 7.394], [12.495, 8.781, 2.839], [7.065, 9.652, 10.952], [0.113, 6.599, 5.086], [11.347, 5.529, 2.775], [13.124, 9.642, 11.068], [14.892, 6.731, 9.162], [4.828, 11.121, 4.308], [8.655, 2.253, 1.881], [5.251, 2.929, 6.623], [3.596, 6.599, 4.937], [5.879, 8.022, 14.174], [6.026, 8.963, 7.377]], "Si": [[1.841, 8.097, 5.039], [6.931, 5.978, 14.157], [6.198, 7.767, 11.924], [5.286, 9.461, 9.477], [7.776, 4.375, 1.677], [13.353, 5.03, 9.406], [10.61, 7.606, 3.484], [1.853, 5.138, 5.328], [12.8, 6.866, 1.612], [13.849, 7.466, 11.085], [14.293, 6.06, 14.206]], "Te": [[1.059, 14.108, 10.189], [9.426, 0.951, 11.603], [1.88, 9.713, 14.652], [12.375, 8.182, 6.94], [3.824, 11.349, 0.731], [13.164, 3.054, 4.83], [4.467, 12.089, 13.14], [12.058, 0.361, 1.85], [13.842, 11.683, 1.489], [2.049, 0.893, 13.632], [7.638, 2.21, 13.425], [9.9, 7.633, 5.902], [13.634, 2.582, 2.053], [2.489, 4.13, 10.968], [9.589, 11.132, 8.192], [3.038, 0.975, 9.538], [12.8, 10.631, 5.713], [5.766, 0.116, 13.31], [4.662, 14.474, 7.824], [10.573, 9.436, 10.877], [8.556, 2.216, 4.477], [12.103, 14.514, 10.364], [11.242, 0.944, 14.07], [14.486, 0.671, 6.363], [7.203, 12.73, 13.509], [10.077, 3.227, 10.103], [6.562, 7.825, 2.995], [1.874, 3.192, 3.786], [11.211, 1.138, 5.222], [1.419, 14.545, 2.674], [3.679, 11.475, 9.551], [5.522, 2.645, 4.085], [6.797, 14.01, 9.508], [13.565, 0.276, 12.573], [8.062, 2.953, 8.094], [12.18, 12.273, 7.87], [13.566, 13.394, 3.63], [10.575, 12.708, 13.739], [3.694, 0.424, 1.23], [5.038, 3.432, 10.086], [1.075, 11.497, 12.698], [8.817, 0.039, 7.936], [7.604, 5.46, 3.987], [5.559, 4.273, 0.441], [7.778, 13.261, 2.014], [8.961, 8.946, 2.13], [0.2, 13.754, 0.179], [9.858, 9.939, 13.493], [8.72, 11.165, 5.482], [0.312, 13.251, 7.679], [8.419, 13.945, 4.69], [4.094, 7.493, 10.513], [4.712, 15.018, 3.932], [10.467, 12.469, 1.451]]}}, "notes_on_the_results": {"known_limit": "A later test found that the cells of amorphous Si₁₁Sb₇Te₅₅Se₂₇ have partly unmixed. On average, Te is 80% of the atoms in a cell's richer half and 33% in the other, where a random mix would give about 63% and 47%. The means over the cells may therefore depend on their size, and needn't be a uniform film's.", "why_null": "Values of youngs_modulus_gpa, bulk_modulus_gpa and shear_modulus_gpa that aren't known to be sound are left out."}, "run_times": ["melt and quench on a learned NEP in LAMMPS, and an anneal on PET-MAD-S 1.6, 6 runs (98 to 102 atoms): 810 to 1,083 s each on 4 vCPUs (AMD EPYC).", "r²SCAN+rVV10 relaxation in our DFT code, 6 runs (98 to 102 atoms): 87 to 563 s each on 8 vCPUs (AMD EPYC).", "r²SCAN optical spectrum and HSE06 levels in our DFT code, 6 runs (98 to 102 atoms): 124 to 269 s each on 16 vCPUs (AMD EPYC)."]}